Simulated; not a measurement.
{"series": "Core levels after adsorption of Zr(NMe2)4 on hydroxylated SiO₂", "what_changes": "its form and face", "about": "These values are gathered from the members' own records, and the series may have further members that aren't given here. A pair of members is compared in the methods that have both. The methods disagree on it if two put it in opposite orders, each by more than any stated margin, and it's otherwise too close to tell if one is within that margin. Signs are counted likewise. A percentage is null where the mean size is within the margin. Agreement between methods doesn't show that they're right.", "quantities": [{"quantity": "Zr 3d5/2 binding energy from the clean face's vacuum level, in eV", "methods_and_checks": ["Plane-wave PAW DFT in VASP 6.6.1, as the difference of total energies with and without a core hole, corrected on a surface for the hole's periodic images. Each functional takes the same structure, which r²SCAN+rVV10 in our DFT code relaxed, mostly from a learned potential's proposal. Each element's binding energies are tied to one measured line, so the functionals' agreement on their size shows little, and it's their changes between members that test them. The runs have a frozen core, and on our test molecules r²SCAN's 2p shifts of Al, Si, P and S were on average 6 to 7% larger than all-electron PySCF's, by up to 0.6 eV, and some metals' were off by as large a share or more. A small shift whose initial- and final-state parts nearly cancel can be off by a larger one. A member with unlike atoms of an element gives the sort that its note names. Unless the quantity names an element, that atom can be of another element from one member to the next, as the one that binds comes first. Outside metals each face has its own zero, its vacuum level, so a change of binding energy between faces includes that of their potentials, and spectra wouldn't show it as it stands. Members can differ in their site and coverage, and their own records have the known errors."], "members": [{"member": "α-cristobalite SiO₂(101) with 4.9 single silanols per nm²", "note": "3d5/2 of Zr in Zr(NMe2)4 (which has no bond to the surface), bonded to 4 N; its sort is unchecked against measurements", "r²SCAN": 186.02, "HSE06": 186.04, "PBEsol": 185.71}, {"member": "amorphous SiO₂ with 4.1 OH per nm²", "note": "3d5/2 of Zr in Zr(NMe2)4 (which has no bond to the surface), bonded to 4 N; its sort is unchecked against measurements", "r²SCAN": 185.92, "HSE06": 185.94, "PBEsol": 185.61}], "agreement": {"margin": 0.1, "all methods": {"on_each_member's_sign": {"agree": 2, "disagree": 0}, "on_each_pair's_order": {"agree": 0, "disagree": 0, "too_close_to_tell": 1}}, "HSE06 against r²SCAN": {"on_each_member's_sign": {"agree": 2, "disagree": 0}, "on_each_pair's_order": {"agree": 0, "disagree": 0, "too_close_to_tell": 1}, "mean_difference": 0.02, "mean_absolute_difference_as_percent_of_the_mean_size": 0.0, "mean_absolute_difference_in_changes_between_members_as_percent_of_their_mean_size": 0.0}, "PBEsol against r²SCAN": {"on_each_member's_sign": {"agree": 2, "disagree": 0}, "on_each_pair's_order": {"agree": 0, "disagree": 0, "too_close_to_tell": 1}, "mean_difference": -0.31, "mean_absolute_difference_as_percent_of_the_mean_size": 0.2, "mean_absolute_difference_in_changes_between_members_as_percent_of_their_mean_size": 0.0}}}, {"quantity": "shift from free Zr(NMe2)4's Zr bonded to 4 N, in eV", "methods_and_checks": ["Plane-wave PAW DFT in VASP 6.6.1, as the difference of total energies with and without a core hole, corrected on a surface for the hole's periodic images. Each functional takes the same structure, which r²SCAN+rVV10 in our DFT code relaxed, mostly from a learned potential's proposal. Each element's binding energies are tied to one measured line, so the functionals' agreement on their size shows little, and it's their changes between members that test them. The runs have a frozen core, and on our test molecules r²SCAN's 2p shifts of Al, Si, P and S were on average 6 to 7% larger than all-electron PySCF's, by up to 0.6 eV, and some metals' were off by as large a share or more. A small shift whose initial- and final-state parts nearly cancel can be off by a larger one. A member with unlike atoms of an element gives the sort that its note names. Unless the quantity names an element, that atom can be of another element from one member to the next, as the one that binds comes first. Outside metals each face has its own zero, its vacuum level, so a change of binding energy between faces includes that of their potentials, and spectra wouldn't show it as it stands. Members can differ in their site and coverage, and their own records have the known errors."], "members": [{"member": "α-cristobalite SiO₂(101) with 4.9 single silanols per nm²", "note": "3d5/2 of Zr in Zr(NMe2)4 (which has no bond to the surface), bonded to 4 N; counted from free Zr(NMe2)4's Zr bonded to 4 N; its sort is unchecked against measurements", "r²SCAN": 0.8, "HSE06": 0.82, "PBEsol": 0.78}, {"member": "amorphous SiO₂ with 4.1 OH per nm²", "note": "3d5/2 of Zr in Zr(NMe2)4 (which has no bond to the surface), bonded to 4 N; counted from free Zr(NMe2)4's Zr bonded to 4 N; its sort is unchecked against measurements", "r²SCAN": 0.71, "HSE06": 0.72, "PBEsol": 0.68}], "agreement": {"margin": 0.1, "all methods": {"on_each_member's_sign": {"agree": 2, "disagree": 0}, "on_each_pair's_order": {"agree": 0, "disagree": 0, "too_close_to_tell": 1}}, "HSE06 against r²SCAN": {"on_each_member's_sign": {"agree": 2, "disagree": 0}, "on_each_pair's_order": {"agree": 0, "disagree": 0, "too_close_to_tell": 1}, "mean_difference": 0.015, "mean_absolute_difference_as_percent_of_the_mean_size": 2.0, "mean_absolute_difference_in_changes_between_members_as_percent_of_their_mean_size": null}, "PBEsol against r²SCAN": {"on_each_member's_sign": {"agree": 2, "disagree": 0}, "on_each_pair's_order": {"agree": 0, "disagree": 0, "too_close_to_tell": 1}, "mean_difference": -0.025, "mean_absolute_difference_as_percent_of_the_mean_size": 3.3, "mean_absolute_difference_in_changes_between_members_as_percent_of_their_mean_size": null}}}, {"quantity": "N 1s binding energy from the clean face's vacuum level, in eV", "methods_and_checks": ["Plane-wave PAW DFT in VASP 6.6.1, as the difference of total energies with and without a core hole, corrected on a surface for the hole's periodic images. Each functional takes the same structure, which r²SCAN+rVV10 in our DFT code relaxed, mostly from a learned potential's proposal. Each element's binding energies are tied to one measured line, so the functionals' agreement on their size shows little, and it's their changes between members that test them. The runs have a frozen core, and on our test molecules r²SCAN's 2p shifts of Al, Si, P and S were on average 6 to 7% larger than all-electron PySCF's, by up to 0.6 eV, and some metals' were off by as large a share or more. A small shift whose initial- and final-state parts nearly cancel can be off by a larger one. A member with unlike atoms of an element gives the sort that its note names. Unless the quantity names an element, that atom can be of another element from one member to the next, as the one that binds comes first. Outside metals each face has its own zero, its vacuum level, so a change of binding energy between faces includes that of their potentials, and spectra wouldn't show it as it stands. Members can differ in their site and coverage, and their own records have the known errors."], "members": [{"member": "α-cristobalite SiO₂(101) with 4.9 single silanols per nm²", "note": "1s of N in Zr(NMe2)4 (which has no bond to the surface), bonded to 2 C and Zr; its sort is unchecked against measurements", "r²SCAN": 403.52, "HSE06": 403.57, "PBEsol": 403.67}, {"member": "amorphous SiO₂ with 4.1 OH per nm²", "note": "1s of N in Zr(NMe2)4 (which has no bond to the surface), bonded to 2 C and Zr; its sort is unchecked against measurements", "r²SCAN": 403.46, "HSE06": 403.51, "PBEsol": 403.6}], "agreement": {"margin": 0.1, "all methods": {"on_each_member's_sign": {"agree": 2, "disagree": 0}, "on_each_pair's_order": {"agree": 0, "disagree": 0, "too_close_to_tell": 1}}, "HSE06 against r²SCAN": {"on_each_member's_sign": {"agree": 2, "disagree": 0}, "on_each_pair's_order": {"agree": 0, "disagree": 0, "too_close_to_tell": 1}, "mean_difference": 0.05, "mean_absolute_difference_as_percent_of_the_mean_size": 0.0, "mean_absolute_difference_in_changes_between_members_as_percent_of_their_mean_size": null}, "PBEsol against r²SCAN": {"on_each_member's_sign": {"agree": 2, "disagree": 0}, "on_each_pair's_order": {"agree": 0, "disagree": 0, "too_close_to_tell": 1}, "mean_difference": 0.145, "mean_absolute_difference_as_percent_of_the_mean_size": 0.0, "mean_absolute_difference_in_changes_between_members_as_percent_of_their_mean_size": null}}}, {"quantity": "shift from free Zr(NMe2)4's N bonded to 2 C and Zr, in eV", "methods_and_checks": ["Plane-wave PAW DFT in VASP 6.6.1, as the difference of total energies with and without a core hole, corrected on a surface for the hole's periodic images. Each functional takes the same structure, which r²SCAN+rVV10 in our DFT code relaxed, mostly from a learned potential's proposal. Each element's binding energies are tied to one measured line, so the functionals' agreement on their size shows little, and it's their changes between members that test them. The runs have a frozen core, and on our test molecules r²SCAN's 2p shifts of Al, Si, P and S were on average 6 to 7% larger than all-electron PySCF's, by up to 0.6 eV, and some metals' were off by as large a share or more. A small shift whose initial- and final-state parts nearly cancel can be off by a larger one. A member with unlike atoms of an element gives the sort that its note names. Unless the quantity names an element, that atom can be of another element from one member to the next, as the one that binds comes first. Outside metals each face has its own zero, its vacuum level, so a change of binding energy between faces includes that of their potentials, and spectra wouldn't show it as it stands. Members can differ in their site and coverage, and their own records have the known errors."], "members": [{"member": "α-cristobalite SiO₂(101) with 4.9 single silanols per nm²", "note": "1s of N in Zr(NMe2)4 (which has no bond to the surface), bonded to 2 C and Zr; counted from free Zr(NMe2)4's N bonded to 2 C and Zr; its sort is unchecked against measurements", "r²SCAN": 0.68, "HSE06": 0.69, "PBEsol": 0.66}, {"member": "amorphous SiO₂ with 4.1 OH per nm²", "note": "1s of N in Zr(NMe2)4 (which has no bond to the surface), bonded to 2 C and Zr; counted from free Zr(NMe2)4's N bonded to 2 C and Zr; its sort is unchecked against measurements", "r²SCAN": 0.61, "HSE06": 0.63, "PBEsol": 0.59}], "agreement": {"margin": 0.1, "all methods": {"on_each_member's_sign": {"agree": 2, "disagree": 0}, "on_each_pair's_order": {"agree": 0, "disagree": 0, "too_close_to_tell": 1}}, "HSE06 against r²SCAN": {"on_each_member's_sign": {"agree": 2, "disagree": 0}, "on_each_pair's_order": {"agree": 0, "disagree": 0, "too_close_to_tell": 1}, "mean_difference": 0.015, "mean_absolute_difference_as_percent_of_the_mean_size": 2.3, "mean_absolute_difference_in_changes_between_members_as_percent_of_their_mean_size": null}, "PBEsol against r²SCAN": {"on_each_member's_sign": {"agree": 2, "disagree": 0}, "on_each_pair's_order": {"agree": 0, "disagree": 0, "too_close_to_tell": 1}, "mean_difference": -0.02, "mean_absolute_difference_as_percent_of_the_mean_size": 3.1, "mean_absolute_difference_in_changes_between_members_as_percent_of_their_mean_size": null}}}, {"quantity": "C 1s binding energy from the clean face's vacuum level, in eV", "methods_and_checks": ["Plane-wave PAW DFT in VASP 6.6.1, as the difference of total energies with and without a core hole, corrected on a surface for the hole's periodic images. Each functional takes the same structure, which r²SCAN+rVV10 in our DFT code relaxed, mostly from a learned potential's proposal. Each element's binding energies are tied to one measured line, so the functionals' agreement on their size shows little, and it's their changes between members that test them. The runs have a frozen core, and on our test molecules r²SCAN's 2p shifts of Al, Si, P and S were on average 6 to 7% larger than all-electron PySCF's, by up to 0.6 eV, and some metals' were off by as large a share or more. A small shift whose initial- and final-state parts nearly cancel can be off by a larger one. A member with unlike atoms of an element gives the sort that its note names. Unless the quantity names an element, that atom can be of another element from one member to the next, as the one that binds comes first. Outside metals each face has its own zero, its vacuum level, so a change of binding energy between faces includes that of their potentials, and spectra wouldn't show it as it stands. Members can differ in their site and coverage, and their own records have the known errors."], "members": [{"member": "α-cristobalite SiO₂(101) with 4.9 single silanols per nm²", "note": "1s of C in Zr(NMe2)4 (which has no bond to the surface), bonded to 3 H and N; its sort is unchecked against measurements", "r²SCAN": 291.28, "HSE06": 291.32, "PBEsol": 291.21}, {"member": "amorphous SiO₂ with 4.1 OH per nm²", "note": "1s of C in Zr(NMe2)4 (which has no bond to the surface), bonded to 3 H and N; its sort is unchecked against measurements", "r²SCAN": 291.15, "HSE06": 291.18, "PBEsol": 291.07}], "agreement": {"margin": 0.1, "all methods": {"on_each_member's_sign": {"agree": 2, "disagree": 0}, "on_each_pair's_order": {"agree": 1, "disagree": 0}}, "HSE06 against r²SCAN": {"on_each_member's_sign": {"agree": 2, "disagree": 0}, "on_each_pair's_order": {"agree": 1, "disagree": 0}, "mean_difference": 0.035, "mean_absolute_difference_as_percent_of_the_mean_size": 0.0, "mean_absolute_difference_in_changes_between_members_as_percent_of_their_mean_size": 7.7}, "PBEsol against r²SCAN": {"on_each_member's_sign": {"agree": 2, "disagree": 0}, "on_each_pair's_order": {"agree": 1, "disagree": 0}, "mean_difference": -0.075, "mean_absolute_difference_as_percent_of_the_mean_size": 0.0, "mean_absolute_difference_in_changes_between_members_as_percent_of_their_mean_size": 7.7}}}, {"quantity": "shift from free Zr(NMe2)4's C bonded to 3 H and N, in eV", "methods_and_checks": ["Plane-wave PAW DFT in VASP 6.6.1, as the difference of total energies with and without a core hole, corrected on a surface for the hole's periodic images. Each functional takes the same structure, which r²SCAN+rVV10 in our DFT code relaxed, mostly from a learned potential's proposal. Each element's binding energies are tied to one measured line, so the functionals' agreement on their size shows little, and it's their changes between members that test them. The runs have a frozen core, and on our test molecules r²SCAN's 2p shifts of Al, Si, P and S were on average 6 to 7% larger than all-electron PySCF's, by up to 0.6 eV, and some metals' were off by as large a share or more. A small shift whose initial- and final-state parts nearly cancel can be off by a larger one. A member with unlike atoms of an element gives the sort that its note names. Unless the quantity names an element, that atom can be of another element from one member to the next, as the one that binds comes first. Outside metals each face has its own zero, its vacuum level, so a change of binding energy between faces includes that of their potentials, and spectra wouldn't show it as it stands. Members can differ in their site and coverage, and their own records have the known errors."], "members": [{"member": "α-cristobalite SiO₂(101) with 4.9 single silanols per nm²", "note": "1s of C in Zr(NMe2)4 (which has no bond to the surface), bonded to 3 H and N; counted from free Zr(NMe2)4's C bonded to 3 H and N (the mean of 8 such atoms, at 290.89 eV in r²SCAN, which lie from 290.81 to 290.98); its sort is unchecked against measurements", "r²SCAN": 0.39, "HSE06": 0.4, "PBEsol": 0.35}, {"member": "amorphous SiO₂ with 4.1 OH per nm²", "note": "1s of C in Zr(NMe2)4 (which has no bond to the surface), bonded to 3 H and N; counted from free Zr(NMe2)4's C bonded to 3 H and N (the mean of 8 such atoms, at 290.89 eV in r²SCAN, which lie from 290.81 to 290.98); its sort is unchecked against measurements", "r²SCAN": 0.25, "HSE06": 0.26, "PBEsol": 0.2}], "agreement": {"margin": 0.1, "all methods": {"on_each_member's_sign": {"agree": 2, "disagree": 0}, "on_each_pair's_order": {"agree": 1, "disagree": 0}}, "HSE06 against r²SCAN": {"on_each_member's_sign": {"agree": 2, "disagree": 0}, "on_each_pair's_order": {"agree": 1, "disagree": 0}, "mean_difference": 0.01, "mean_absolute_difference_as_percent_of_the_mean_size": 3.1, "mean_absolute_difference_in_changes_between_members_as_percent_of_their_mean_size": 0.0}, "PBEsol against r²SCAN": {"on_each_member's_sign": {"agree": 2, "disagree": 0}, "on_each_pair's_order": {"agree": 1, "disagree": 0}, "mean_difference": -0.045, "mean_absolute_difference_as_percent_of_the_mean_size": 14.1, "mean_absolute_difference_in_changes_between_members_as_percent_of_their_mean_size": 7.1}}}]}